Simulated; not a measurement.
{"material": "Zr₃In on AlAs(110)", "family": "metallic compounds on III–V and II–VI semiconductors", "design": {"semiconductor": "AlAs", "face": "(110)", "contact": "Zr3In"}, "name": "Zr₃In on AlAs(110)", "semiconductor": "AlAs", "semiconductor_face": "(110)", "contact": "Zr3In", "contact_structure": "relaxed from COD 1539279", "contact_space_group": "Pm-3m", "spin": "none, so any magnetic order is left out", "terminating_element": null, "segregated_element": null, "method": "Periodic cells of alternating semiconductor and contact, each with two interfaces and its own orientation of the contact, which takes the strain. The learned potential PET-MAD chose each cell's endings and arrangement. Our DFT code then relaxed all but the semiconductor's middle in r²SCAN (PAW, 480 eV). A barrier joins r²SCAN's Fermi level to the bulk's HSE06 band edges through the electrostatic potential in that middle, with spin–orbit coupling in the valence edge. It and the interface energy are means of the cell's two interfaces. The interface energy is against the bulk semiconductor and the strained contact, whose strain energy is the learned potential's, at the chemical potentials given, which are in the middle of any range that is left free, and against the pure element for any added atoms. That with no reservoir has each cell at the potentials that favour it least, of those that the two crystals allow. A relaxation has settled once its forces are under 0.12 eV/Å and the next step promises under 0.03 eV, or once they are under 0.35 eV/Å and two steps have gained under 0.03 eV.", "check_against_measurements": {"summary": "This method failed its comparison with measurements on such contacts. Against 47 published barriers of cleanly laid contacts on III–V crystals, nearly all pure metals and two on an antimony-covered face, it was 0.30 eV off (root mean square), and 0.19 eV too low on average. The difference between two contacts on one crystal was 0.22 eV off, which is worse than the 0.17 eV of predicting none, though the difference between two semiconductors under one metal did beat that. These compounds, the ordered alloys and interface energies are unchecked. So these values are this method's, and aren't known to be a real contact's.", "properties": {}}, "notes": ["arsenic's chemical potential is against its layers as r²SCAN relaxed them, which lie much further apart than in grey arsenic", "every interface is clean and at 0 K; the search lets the outer 3 to 4 Å of each crystal mix, which for a reactive metal can take up most or all of the contact, as that may be only 11 Å thick", "the search is short and can miss the lowest arrangement, and the barriers have no image lowering or band bending", "the k-mesh is shifted to leave out the zone's centre, so states at a band's very edge aren't sampled; a negative barrier means that the Fermi level lies in the band, and its size is rough", "VASP supplied the band edges' small steps from the k-mesh to the true extrema, and the spin–orbit shift"], "caution": "Some of these results are doubtful; see the notes after them.", "electron_barrier_eV": 0.56, "hole_barrier_eV": 1.43, "hse06_band_gap_eV": 1.99, "interface_energy_J_per_m2": 0.28, "interface_energy_with_no_reservoir_J_per_m2": 0.74, "values_are": "means over the cells", "cells_without_a_result": 0, "barrier_standard_error_eV": 0.1, "barrier_standard_error_is": "from the 0.14 eV by which such a contact's cells usually scatter", "chemical_potentials_against_the_elements_eV": {"Al": -0.63, "As": -0.63, "Zr": -0.2, "In": -0.61}, "cells": [{"contact_face": "(110)", "contact_strains_percent": [3.8, 3.8], "area_angstrom2": 91.1, "formula": "Al46As54In12Zr41", "electron_barrier_eV": 0.66, "hole_barrier_eV": 1.33, "interface_energy_J_per_m2": 0.14, "k_mesh": [4, 2, 1], "largest_force_eV_per_angstrom": 0.06, "relaxation_settled": true, "thickest_mixed_layer_angstrom": 2.4, "contact_atoms": 53, "contact_atoms_over_3.6_angstrom_from_the_semiconductors": 21, "structure_from_the_learned_potential": {"lattice_angstrom": [[8.028, 0.0, 0.0], [0.0, 11.353, 0.0], [3.373, 0.341, 38.233]], "species": ["Zr", "Zr", "Zr", "Zr", "Zr", "Zr", "In", "In", "In", "Al", "Zr", "As", "Zr", "Al", "As", "Zr", "Zr", "Zr", "Zr", "Zr", "As", "Zr", "As", "As", "As", "As", "Al", "Al", "As", "As", "Al", "Al", "Al", "Al", "Al", "Al", "As", "As", "As", "As", "Al", "As", "Al", "As", "Al", "As", "Al", "As", "Al", "As", "Al", "As", "Al", "As", "Al", "As", "Al", "As", "Al", "As", "Al", "As", "Al", "As", "Al", "As", "Al", "As", "Al", "As", "Al", "As", "Al", "As", "Al", "As", "Al", "As", "Al", "As", "Al", "As", "Al", "As", "Al", "As", "Al", "As", "Al", "As", "Al", "As", "Al", "As", "Al", "As", "As", "As", "As", "Al", "As", "Al", "Al", "Al", "Al", "As", "Al", "Al", "As", "As", "Al", "As", "As", "As", "As", "As", "Zr", "Zr", "Zr", "Zr", "Zr", "Zr", "Zr", "As", "In", "In", "Zr", "Zr", "In", "Zr", "Zr", "Zr", "Zr", "Zr", "Zr", "In", "In", "In", "Zr", "Zr", "Zr", "Zr", "Zr", "Zr", "Zr", "Zr", "Zr", "In", "In", "In", "Zr", "Zr", "Zr"], "cartesian_positions_angstrom": [[3.794, 9.03, -16.364], [6.252, 5.394, -16.162], [1.058, 7.322, -16.063], [6.355, 11.022, -16.076], [1.037, 1.601, -16.026], [3.683, 3.787, -15.708], [3.72, 0.914, -14.96], [0.937, 4.614, -14.729], [6.49, 7.951, -14.681], [3.5, 6.603, -14.557], [6.542, 2.757, -14.37], [4.733, 9.894, -14.101], [1.712, 9.867, -14.168], [7.779, 0.431, -13.837], [4.31, 3.001, -12.91], [5.645, 5.471, -12.924], [1.86, 1.848, -12.684], [0.423, 7.375, -12.54], [5.413, 0.428, -12.343], [2.682, 5.052, -12.276], [8.058, 4.125, -12.166], [4.178, 8.152, -12.121], [7.694, 10.054, -12.084], [2.947, 10.574, -11.777], [6.252, 7.277, -10.352], [2.158, 7.099, -10.295], [0.062, 5.573, -10.141], [4.393, 5.607, -10.16], [5.868, 1.362, -9.907], [1.823, 1.622, -9.932], [7.96, 11.376, -9.972], [3.723, 11.479, -9.674], [2.017, 8.404, -8.078], [6.084, 8.477, -8.071], [5.97, 2.853, -8.005], [1.962, 2.956, -7.961], [0.048, 9.878, -8.04], [4.023, 4.327, -8.06], [7.965, 4.318, -8.039], [4.009, 9.804, -7.967], [0.0, 0.0, -6.021], [6.021, 7.095, -6.021], [0.0, 5.676, -6.021], [6.021, 1.419, -6.021], [4.014, 0.0, -6.021], [2.007, 7.095, -6.021], [4.014, 5.676, -6.021], [2.007, 1.419, -6.021], [2.007, 2.838, -4.014], [0.0, 9.934, -4.014], [2.007, 8.514, -4.014], [0.0, 4.257, -4.014], [6.021, 2.838, -4.014], [4.014, 9.934, -4.014], [6.021, 8.514, -4.014], [4.014, 4.257, -4.014], [4.014, 5.676, -2.007], [2.007, 1.419, -2.007], [4.014, 0.0, -2.007], [2.007, 7.095, -2.007], [8.028, 5.676, -2.007], [6.021, 1.419, -2.007], [8.028, 0.0, -2.007], [6.021, 7.095, -2.007], [6.021, 8.514, 0.0], [4.014, 4.257, 0.0], [6.021, 2.838, 0.0], [4.014, 9.934, 0.0], [2.007, 8.514, 0.0], [0.0, 4.257, 0.0], [2.007, 2.838, 0.0], [0.0, 9.934, 0.0], [0.0, 0.0, 2.007], [6.021, 7.095, 2.007], [0.0, 5.676, 2.007], [6.021, 1.419, 2.007], [4.014, 0.0, 2.007], [2.007, 7.095, 2.007], [4.014, 5.676, 2.007], [2.007, 1.419, 2.007], [2.007, 2.838, 4.014], [0.0, 9.934, 4.014], [2.007, 8.514, 4.014], [0.0, 4.257, 4.014], [6.021, 2.838, 4.014], [4.014, 9.934, 4.014], [6.021, 8.514, 4.014], [4.014, 4.257, 4.014], [4.014, 5.676, 6.021], [2.007, 1.419, 6.021], [4.014, 0.0, 6.021], [2.007, 7.095, 6.021], [0.0, 5.676, 6.021], [6.021, 1.419, 6.021], [0.0, 0.0, 6.021], [6.021, 7.095, 6.021], [0.029, 4.209, 8.028], [4.036, 4.162, 7.958], [4.059, 9.937, 8.002], [1.926, 8.747, 7.858], [7.916, 10.075, 8.129], [6.047, 8.468, 8.063], [6.073, 2.817, 8.053], [1.996, 2.748, 8.088], [4.085, 5.778, 9.744], [1.978, 7.007, 9.524], [4.128, 11.535, 9.832], [0.105, 5.502, 10.135], [2.016, 1.388, 10.253], [6.081, 7.126, 10.237], [7.804, 11.348, 10.332], [5.947, 1.812, 10.398], [0.108, 2.872, 13.01], [1.634, 7.926, 11.714], [3.573, 4.713, 11.851], [4.788, 10.266, 11.872], [3.697, 2.026, 12.465], [7.14, 8.901, 12.211], [1.993, 10.586, 12.088], [6.263, 4.494, 12.052], [4.251, 7.543, 12.678], [1.235, 5.317, 13.007], [6.443, 0.898, 13.304], [8.243, 10.507, 14.011], [1.968, 2.918, 14.836], [6.804, 6.6, 14.339], [1.598, 8.229, 14.464], [4.268, 4.815, 14.482], [4.076, 10.264, 14.54], [4.452, 1.75, 15.811], [7.046, 3.669, 15.56], [1.561, 5.661, 16.113], [4.222, 7.489, 16.018], [6.799, 9.328, 15.868], [1.653, 11.398, 16.002], [4.34, 4.599, 17.487], [6.988, 0.934, 17.339], [1.55, 8.533, 17.45], [6.899, 6.507, 17.444], [1.58, 2.803, 17.71], [4.274, 10.376, 17.552], [4.304, 1.816, 19.045], [6.938, 9.428, 18.916], [1.615, 5.643, 19.078], [6.97, 3.766, 19.08], [1.609, 11.354, 19.08], [4.326, 7.521, 19.082], [1.614, 2.852, 20.766], [4.367, 10.411, 20.721], [6.973, 6.566, 20.548], [4.296, 4.679, 20.536], [6.971, 0.95, 20.396], [1.724, 8.515, 20.464]]}, "structure_relaxed_in_r2scan": {"lattice_angstrom": [[8.028, 0.0, 0.0], [0.0, 11.353, 0.0], [3.473, 0.395, 38.279]], "species": ["Zr", "Zr", "Zr", "Zr", "Zr", "Zr", "In", "In", "In", "Al", "Zr", "As", "Zr", "Al", "As", "Zr", "Zr", "Zr", "Zr", "Zr", "As", "Zr", "As", "As", "As", "As", "Al", "Al", "As", "As", "Al", "Al", "Al", "Al", "Al", "Al", "As", "As", "As", "As", "Al", "As", "Al", "As", "Al", "As", "Al", "As", "Al", "As", "Al", "As", "Al", "As", "Al", "As", "Al", "As", "Al", "As", "Al", "As", "Al", "As", "Al", "As", "Al", "As", "Al", "As", "Al", "As", "Al", "As", "Al", "As", "Al", "As", "Al", "As", "Al", "As", "Al", "As", "Al", "As", "Al", "As", "Al", "As", "Al", "As", "Al", "As", "Al", "As", "As", "As", "As", "Al", "As", "Al", "Al", "Al", "Al", "As", "Al", "Al", "As", "As", "Al", "As", "As", "As", "As", "As", "Zr", "Zr", "Zr", "Zr", "Zr", "Zr", "Zr", "As", "In", "In", "Zr", "Zr", "In", "Zr", "Zr", "Zr", "Zr", "Zr", "Zr", "In", "In", "In", "Zr", "Zr", "Zr", "Zr", "Zr", "Zr", "Zr", "Zr", "Zr", "In", "In", "In", "Zr", "Zr", "Zr"], "cartesian_positions_angstrom": [[3.758, 9.022, -16.389], [6.22, 5.319, -16.17], [1.044, 7.345, -16.034], [6.371, 10.956, -16.089], [0.98, 1.571, -16.069], [3.678, 3.756, -15.6], [3.686, 0.876, -15.006], [0.94, 4.634, -14.716], [6.468, 7.88, -14.663], [3.531, 6.604, -14.594], [6.557, 2.76, -14.362], [4.758, 9.871, -14.132], [1.734, 9.851, -14.139], [7.766, 0.398, -13.832], [4.305, 3.006, -12.844], [5.651, 5.435, -12.94], [1.832, 1.892, -12.735], [0.447, 7.43, -12.501], [5.341, 0.428, -12.361], [2.663, 5.058, -12.297], [8.042, 4.059, -12.15], [4.274, 8.139, -12.151], [7.571, 10.031, -12.027], [2.94, 10.512, -11.767], [6.241, 7.27, -10.288], [2.166, 7.113, -10.28], [0.051, 5.557, -10.158], [4.357, 5.644, -10.144], [5.903, 1.39, -9.94], [1.825, 1.6, -9.949], [7.965, 11.358, -9.972], [3.751, 11.487, -9.693], [2.02, 8.414, -8.09], [6.097, 8.488, -8.066], [5.978, 2.848, -8.018], [1.963, 2.947, -7.982], [0.06, 9.891, -8.013], [4.025, 4.319, -8.061], [7.972, 4.318, -8.043], [4.02, 9.819, -7.962], [0.0, 0.0, -6.021], [6.021, 7.095, -6.021], [0.0, 5.676, -6.021], [6.021, 1.419, -6.021], [4.014, 0.0, -6.021], [2.007, 7.095, -6.021], [4.014, 5.676, -6.021], [2.007, 1.419, -6.021], [2.007, 2.838, -4.014], [0.0, 9.934, -4.014], [2.007, 8.514, -4.014], [0.0, 4.257, -4.014], [6.021, 2.838, -4.014], [4.014, 9.934, -4.014], [6.021, 8.514, -4.014], [4.014, 4.257, -4.014], [4.014, 5.676, -2.007], [2.007, 1.419, -2.007], [4.014, 0.0, -2.007], [2.007, 7.095, -2.007], [8.028, 5.676, -2.007], [6.021, 1.419, -2.007], [8.028, 0.0, -2.007], [6.021, 7.095, -2.007], [6.021, 8.514, 0.0], [4.014, 4.257, 0.0], [6.021, 2.838, 0.0], [4.014, 9.934, 0.0], [2.007, 8.514, 0.0], [0.0, 4.257, 0.0], [2.007, 2.838, 0.0], [0.0, 9.934, 0.0], [0.0, 0.0, 2.007], [6.021, 7.095, 2.007], [0.0, 5.676, 2.007], [6.021, 1.419, 2.007], [4.014, 0.0, 2.007], [2.007, 7.095, 2.007], [4.014, 5.676, 2.007], [2.007, 1.419, 2.007], [2.007, 2.838, 4.014], [0.0, 9.934, 4.014], [2.007, 8.514, 4.014], [0.0, 4.257, 4.014], [6.021, 2.838, 4.014], [4.014, 9.934, 4.014], [6.021, 8.514, 4.014], [4.014, 4.257, 4.014], [4.014, 5.676, 6.021], [2.007, 1.419, 6.021], [4.014, 0.0, 6.021], [2.007, 7.095, 6.021], [0.0, 5.676, 6.021], [6.021, 1.419, 6.021], [0.0, 0.0, 6.021], [6.021, 7.095, 6.021], [0.035, 4.205, 8.004], [4.036, 4.162, 7.942], [4.046, 9.917, 7.996], [1.914, 8.7, 7.909], [7.923, 10.068, 8.121], [6.042, 8.473, 8.072], [6.071, 2.817, 8.061], [2.007, 2.735, 8.116], [4.078, 5.748, 9.753], [1.963, 6.945, 9.563], [4.148, 11.524, 9.812], [0.032, 5.494, 10.114], [2.042, 1.382, 10.253], [6.062, 7.146, 10.228], [7.812, 11.345, 10.339], [5.97, 1.801, 10.339], [0.037, 2.915, 12.973], [1.642, 8.02, 11.711], [3.504, 4.676, 11.835], [4.852, 10.35, 11.894], [3.835, 1.952, 12.477], [7.168, 8.922, 12.264], [2.02, 10.623, 12.145], [6.2, 4.58, 12.082], [4.245, 7.617, 12.58], [1.182, 5.348, 12.999], [6.466, 0.903, 13.396], [8.29, 10.515, 14.06], [1.894, 2.886, 14.805], [6.773, 6.62, 14.325], [1.642, 8.149, 14.503], [4.165, 4.898, 14.472], [4.077, 10.261, 14.526], [4.426, 1.761, 15.786], [6.946, 3.656, 15.544], [1.556, 5.655, 16.174], [4.225, 7.512, 16.042], [6.842, 9.311, 15.91], [1.686, 11.382, 16.073], [4.327, 4.607, 17.468], [6.971, 0.951, 17.308], [1.578, 8.522, 17.499], [6.915, 6.508, 17.461], [1.569, 2.812, 17.752], [4.277, 10.384, 17.552], [4.267, 1.826, 19.026], [6.93, 9.466, 18.935], [1.636, 5.65, 19.118], [6.942, 3.773, 19.087], [1.51, 11.378, 19.118], [4.336, 7.507, 19.1], [1.606, 2.843, 20.82], [4.392, 10.429, 20.731], [7.004, 6.578, 20.626], [4.279, 4.697, 20.542], [6.916, 0.945, 20.367], [1.783, 8.489, 20.486]]}}, {"contact_face": "(100)", "contact_strains_percent": [0.5, -5.2], "area_angstrom2": 113.9, "formula": "Al66As70In18Zr68", "electron_barrier_eV": 0.47, "hole_barrier_eV": 1.52, "interface_energy_J_per_m2": 0.43, "rough_electron_barriers_at_the_semiconductors_upper_and_lower_faces_from_the_field_in_its_middle_eV": [0.41, 0.53], "depth_of_the_deepest_atom_whose_bonding_differs_from_the_bulks_angstrom": 4.0, "k_mesh": [4, 2, 1], "largest_force_eV_per_angstrom": 0.084, "relaxation_settled": true, "thickest_mixed_layer_angstrom": 2.8, "contact_atoms": 86, "contact_atoms_over_3.6_angstrom_from_the_semiconductors": 52, "structure_from_the_learned_potential": {"lattice_angstrom": [[-8.028, 5.676, 0.0], [-4.014, -11.353, 0.0], [-2.834, -3.898, 43.181]], "species": ["Zr", "Zr", "Zr", "Zr", "In", "Zr", "In", "In", "In", "In", "In", "Zr", "Zr", "Zr", "Zr", "Zr", "Zr", "Zr", "Zr", "Zr", "Zr", "Zr", "Zr", "As", "As", "Al", "Al", "As", "Al", "Al", "As", "As", "As", "Zr", "Al", "Zr", "Al", "As", "Al", "Al", "As", "As", "As", "Al", "Al", "As", "As", "As", "As", "As", "Al", "Al", "As", "Al", "Al", "Al", "Al", "Al", "Al", "Al", "Al", "As", "As", "As", "As", "As", "Al", "As", "Al", "As", "Al", "As", "Al", "As", "Al", "As", "Al", "As", "Al", "As", "Al", "As", "Al", "As", "Al", "As", "Al", "As", "Al", "As", "Al", "As", "Al", "As", "Al", "As", "Al", "As", "Al", "As", "Al", "As", "Al", "As", "Al", "As", "Al", "As", "Al", "As", "Al", "As", "Al", "As", "Al", "As", "Al", "As", "Al", "As", "Al", "As", "Al", "As", "Al", "As", "Al", "As", "Al", "As", "Al", "As", "Al", "As", "Al", "As", "As", "As", "As", "As", "Al", "Al", "Al", "As", "Al", "Al", "Al", "Al", "Al", "Al", "As", "As", "As", "Zr", "Zr", "Al", "As", "Al", "As", "As", "As", "Zr", "Zr", "Zr", "Zr", "Zr", "Zr", "Zr", "Zr", "Zr", "Zr", "As", "As", "Zr", "Zr", "In", "In", "In", "Zr", "In", "Zr", "Zr", "Zr", "In", "Zr", "In", "Zr", "Zr", "Zr", "Zr", "Zr", "Zr", "Zr", "Zr", "Zr", "Zr", "Zr", "Zr", "In", "In", "In", "In", "In", "In", "Zr", "Zr", "Zr", "Zr", "Zr", "Zr", "Zr", "Zr", "Zr", "Zr", "Zr", "Zr", "Zr", "Zr", "Zr", "Zr", "Zr", "Zr"], "cartesian_positions_angstrom": [[-2.058, -4.375, -18.767], [-6.174, -6.319, -18.67], [-4.054, -10.097, -18.704], [-3.908, -0.67, -18.646], [-3.128, -7.207, -18.668], [-5.846, 3.143, -18.609], [-5.078, -3.472, -18.647], [-0.899, -1.613, -18.658], [-2.976, 2.135, -18.642], [-6.956, 0.3, -18.605], [-9.098, -5.312, -18.616], [-8.106, -2.52, -18.532], [-7.911, 2.192, -16.427], [-9.299, -0.325, -16.432], [-4.151, -5.307, -16.388], [-10.44, -3.387, -16.394], [-5.797, -1.592, -16.366], [-1.729, 0.183, -16.313], [-2.844, -2.627, -16.288], [-5.409, -8.068, -16.239], [-6.78, 4.909, -16.217], [-4.804, 1.301, -16.147], [-7.288, -4.823, -16.093], [-8.127, -2.426, -15.679], [-5.184, -3.596, -14.476], [-3.237, -7.249, -14.47], [-0.861, -1.567, -14.394], [-1.75, -4.302, -14.323], [-7.135, 0.013, -14.341], [-3.794, -0.731, -14.329], [-9.416, -4.995, -14.32], [-6.371, 2.567, -14.264], [-2.648, 1.745, -14.221], [-8.161, -7.337, -14.385], [-5.578, -6.133, -14.035], [-3.937, -10.082, -13.821], [-9.843, -2.979, -12.401], [-7.858, -1.388, -12.264], [-5.847, -2.826, -12.152], [-1.971, -2.968, -12.042], [-4.16, -7.177, -12.09], [-8.152, 4.442, -11.991], [-3.88, -1.424, -11.964], [-6.21, -8.576, -11.924], [-6.133, 3.071, -11.864], [-8.054, -7.018, -11.789], [-10.037, -4.146, -10.133], [-5.974, -4.248, -10.119], [-6.045, 1.384, -10.088], [-1.965, -4.38, -10.064], [-7.989, -0.123, -10.113], [-4.016, -5.734, -10.034], [-2.051, 1.428, -9.919], [-4.01, -0.003, -9.989], [-8.05, 5.771, -9.938], [-8.037, -5.545, -9.904], [-1.997, -2.876, -8.05], [-5.996, -2.861, -8.041], [-6.027, 2.811, -8.039], [-10.024, -2.832, -8.028], [-6.046, -8.462, -7.964], [-8.003, -1.444, -8.05], [-8.023, 4.24, -8.036], [-4.002, -1.446, -8.023], [-4.011, -7.103, -8.022], [-8.059, -7.076, -8.006], [-4.014, 0.0, -6.021], [-6.021, -4.257, -6.021], [-8.028, -5.676, -6.021], [-6.021, 1.419, -6.021], [0.0, 0.0, -6.021], [-2.007, -4.257, -6.021], [-4.014, -5.676, -6.021], [-6.021, -9.934, -6.021], [-8.028, 0.0, -6.021], [-10.034, -4.257, -6.021], [-6.021, -8.514, -4.014], [-4.014, -1.419, -4.014], [-6.021, -2.838, -4.014], [-8.028, -7.095, -4.014], [-10.034, -2.838, -4.014], [-8.028, 4.257, -4.014], [-2.007, -2.838, -4.014], [-4.014, -7.095, -4.014], [-6.021, 2.838, -4.014], [-8.028, -1.419, -4.014], [-4.014, -5.676, -2.007], [-2.007, 1.419, -2.007], [-4.014, 0.0, -2.007], [-6.021, -4.257, -2.007], [-8.028, 0.0, -2.007], [-10.034, -4.257, -2.007], [0.0, 0.0, -2.007], [-2.007, -4.257, -2.007], [-8.028, -5.676, -2.007], [-6.021, 1.419, -2.007], [-2.007, -2.838, 0.0], [-4.014, -7.095, 0.0], [-6.021, -8.514, 0.0], [-4.014, -1.419, 0.0], [-6.021, 2.838, 0.0], [-8.028, -1.419, 0.0], [-10.034, -2.838, 0.0], [-8.028, 4.257, 0.0], [-6.021, -2.838, 0.0], [-8.028, -7.095, 0.0], [0.0, 0.0, 2.007], [-2.007, -4.257, 2.007], [-4.014, -5.676, 2.007], [-2.007, 1.419, 2.007], [-8.028, -5.676, 2.007], [-6.021, 1.419, 2.007], [-8.028, 0.0, 2.007], [-10.034, -4.257, 2.007], [-4.014, 0.0, 2.007], [-6.021, -4.257, 2.007], [-10.034, -2.838, 4.014], [-8.028, 4.257, 4.014], [-2.007, -2.838, 4.014], [-4.014, -7.095, 4.014], [-6.021, -2.838, 4.014], [-8.028, -7.095, 4.014], [-6.021, 2.838, 4.014], [-8.028, -1.419, 4.014], [-6.021, -8.514, 4.014], [-4.014, -1.419, 4.014], [-8.028, 0.0, 6.021], [-10.034, -4.257, 6.021], [0.0, 0.0, 6.021], [-2.007, -4.257, 6.021], [-4.014, 0.0, 6.021], [-6.021, -4.257, 6.021], [-8.028, -5.676, 6.021], [-6.021, 1.419, 6.021], [-4.014, -5.676, 6.021], [-2.007, 1.419, 6.021], [-4.044, -7.074, 7.969], [-7.944, -7.217, 7.97], [-8.024, -1.367, 8.025], [-8.036, 4.292, 8.028], [-2.06, -2.749, 7.959], [-6.052, -2.886, 7.988], [-10.167, -2.878, 8.078], [-4.179, -1.363, 8.198], [-5.963, 2.786, 8.113], [-5.85, -8.684, 8.162], [-0.79, 0.677, 9.547], [-8.147, -5.73, 9.854], [-7.692, 0.249, 10.006], [-3.412, -6.522, 10.254], [-6.274, -4.186, 10.108], [-9.206, 2.058, 10.16], [-10.269, -4.431, 10.343], [-3.74, -3.244, 10.447], [-8.497, -2.381, 10.49], [-7.507, 3.912, 10.514], [-5.624, 1.816, 10.504], [-5.209, -0.829, 10.631], [-5.217, -8.498, 10.991], [-2.425, -0.495, 11.062], [-7.894, -6.936, 11.916], [-9.898, 0.236, 12.21], [-5.463, -5.98, 12.555], [-4.143, -10.967, 12.438], [-3.166, -8.153, 12.676], [-6.192, -2.902, 12.554], [-3.089, 1.966, 12.627], [-1.165, -2.446, 12.732], [-6.744, 0.2, 12.789], [-8.91, -4.807, 13.004], [-6.075, 3.297, 12.901], [-8.579, -1.973, 13.063], [-3.71, -3.731, 13.07], [-3.922, -0.998, 13.212], [-4.981, -8.398, 15.143], [-1.883, 0.137, 15.175], [-7.865, -7.287, 15.109], [-3.764, -5.724, 15.274], [-6.925, 5.002, 15.187], [-7.837, 2.063, 15.252], [-4.859, 1.249, 15.22], [-8.824, -0.774, 15.364], [-6.742, -4.468, 15.28], [-5.842, -1.6, 15.483], [-2.827, -2.793, 15.43], [-10.003, -3.545, 15.512], [-2.876, 2.129, 17.567], [-0.832, -1.708, 17.606], [-6.844, 0.257, 17.669], [-4.818, -3.644, 17.634], [-2.881, -7.42, 17.702], [-8.864, -5.481, 17.538], [-3.947, -10.242, 17.634], [-5.856, 3.091, 17.567], [-3.809, -0.708, 17.595], [-1.82, -4.592, 17.639], [-7.841, -2.632, 17.674], [-5.87, -6.453, 17.546], [-1.872, 0.2, 19.916], [-7.869, 2.111, 19.928], [-5.823, -1.698, 19.911], [-3.832, -5.507, 19.926], [-9.86, -3.619, 19.93], [-7.892, -7.344, 19.896], [-4.882, -8.327, 19.942], [-6.883, 4.934, 19.913], [-4.87, 1.173, 19.913], [-2.836, -2.652, 19.904], [-8.835, -0.763, 19.944], [-6.842, -4.54, 19.907], [-2.915, 2.107, 22.214], [-0.864, -1.663, 22.244], [-6.86, 0.198, 22.214], [-4.81, -3.618, 22.201], [-2.783, -7.387, 22.232], [-8.878, -5.481, 22.273], [-3.852, -10.217, 22.23], [-5.909, 3.072, 22.244], [-3.875, -0.738, 22.194], [-1.801, -4.543, 22.217], [-7.818, -2.67, 22.228], [-5.852, -6.422, 22.183]]}, "structure_relaxed_in_r2scan": {"lattice_angstrom": [[-8.028, 5.676, 0.0], [-4.014, -11.353, 0.0], [-2.868, -3.903, 43.197]], "species": ["Zr", "Zr", "Zr", "Zr", "In", "Zr", "In", "In", "In", "In", "In", "Zr", "Zr", "Zr", "Zr", "Zr", "Zr", "Zr", "Zr", "Zr", "Zr", "Zr", "Zr", "As", "As", "Al", "Al", "As", "Al", "Al", "As", "As", "As", "Zr", "Al", "Zr", "Al", "As", "Al", "Al", "As", "As", "As", "Al", "Al", "As", "As", "As", "As", "As", "Al", "Al", "As", "Al", "Al", "Al", "Al", "Al", "Al", "Al", "Al", "As", "As", "As", "As", "As", "Al", "As", "Al", "As", "Al", "As", "Al", "As", "Al", "As", "Al", "As", "Al", "As", "Al", "As", "Al", "As", "Al", "As", "Al", "As", "Al", "As", "Al", "As", "Al", "As", "Al", "As", "Al", "As", "Al", "As", "Al", "As", "Al", "As", "Al", "As", "Al", "As", "Al", "As", "Al", "As", "Al", "As", "Al", "As", "Al", "As", "Al", "As", "Al", "As", "Al", "As", "Al", "As", "Al", "As", "Al", "As", "Al", "As", "Al", "As", "Al", "As", "As", "As", "As", "As", "Al", "Al", "Al", "As", "Al", "Al", "Al", "Al", "Al", "Al", "As", "As", "As", "Zr", "Zr", "Al", "As", "Al", "As", "As", "As", "Zr", "Zr", "Zr", "Zr", "Zr", "Zr", "Zr", "Zr", "Zr", "Zr", "As", "As", "Zr", "Zr", "In", "In", "In", "Zr", "In", "Zr", "Zr", "Zr", "In", "Zr", "In", "Zr", "Zr", "Zr", "Zr", "Zr", "Zr", "Zr", "Zr", "Zr", "Zr", "Zr", "Zr", "In", "In", "In", "In", "In", "In", "Zr", "Zr", "Zr", "Zr", "Zr", "Zr", "Zr", "Zr", "Zr", "Zr", "Zr", "Zr", "Zr", "Zr", "Zr", "Zr", "Zr", "Zr"], "cartesian_positions_angstrom": [[-1.99, -4.374, -18.737], [-6.205, -6.306, -18.685], [-4.015, -10.085, -18.717], [-3.906, -0.67, -18.602], [-3.128, -7.194, -18.642], [-5.829, 3.157, -18.652], [-5.068, -3.468, -18.646], [-0.886, -1.574, -18.656], [-2.962, 2.146, -18.671], [-6.934, 0.307, -18.559], [-9.089, -5.304, -18.68], [-8.107, -2.504, -18.521], [-7.935, 2.25, -16.429], [-9.306, -0.296, -16.337], [-4.18, -5.29, -16.388], [-10.521, -3.415, -16.358], [-5.788, -1.616, -16.321], [-1.6, 0.233, -16.29], [-2.856, -2.596, -16.301], [-5.485, -8.022, -16.286], [-6.642, 4.892, -16.279], [-4.786, 1.356, -16.15], [-7.382, -4.908, -16.126], [-8.15, -2.483, -15.737], [-5.23, -3.64, -14.474], [-3.256, -7.207, -14.485], [-0.79, -1.553, -14.4], [-1.814, -4.245, -14.283], [-7.124, 0.066, -14.351], [-3.761, -0.659, -14.342], [-9.45, -5.026, -14.268], [-6.379, 2.554, -14.25], [-2.672, 1.744, -14.247], [-8.168, -7.332, -14.263], [-5.6, -6.129, -14.016], [-3.966, -10.01, -13.778], [-9.844, -3.0, -12.424], [-7.881, -1.372, -12.286], [-5.88, -2.815, -12.181], [-2.014, -2.969, -12.045], [-4.174, -7.193, -12.108], [-8.192, 4.412, -11.966], [-3.902, -1.416, -11.994], [-6.218, -8.586, -11.962], [-6.158, 3.068, -11.85], [-8.069, -7.049, -11.695], [-10.028, -4.143, -10.12], [-5.97, -4.237, -10.119], [-6.056, 1.375, -10.072], [-1.984, -4.386, -10.061], [-8.002, -0.132, -10.128], [-4.027, -5.746, -10.054], [-2.048, 1.427, -9.935], [-4.008, -0.007, -10.013], [-8.044, 5.786, -9.958], [-8.031, -5.532, -9.863], [-1.998, -2.876, -8.07], [-5.995, -2.858, -8.056], [-6.032, 2.815, -8.049], [-10.025, -2.834, -8.039], [-6.042, -8.472, -7.985], [-8.004, -1.44, -8.041], [-8.023, 4.252, -8.036], [-4.002, -1.438, -8.022], [-4.016, -7.101, -8.017], [-8.054, -7.085, -7.979], [-4.014, 0.0, -6.021], [-6.021, -4.257, -6.021], [-8.028, -5.676, -6.021], [-6.021, 1.419, -6.021], [0.0, 0.0, -6.021], [-2.007, -4.257, -6.021], [-4.014, -5.676, -6.021], [-6.021, -9.934, -6.021], [-8.028, 0.0, -6.021], [-10.034, -4.257, -6.021], [-6.021, -8.514, -4.014], [-4.014, -1.419, -4.014], [-6.021, -2.838, -4.014], [-8.028, -7.095, -4.014], [-10.034, -2.838, -4.014], [-8.028, 4.257, -4.014], [-2.007, -2.838, -4.014], [-4.014, -7.095, -4.014], [-6.021, 2.838, -4.014], [-8.028, -1.419, -4.014], [-4.014, -5.676, -2.007], [-2.007, 1.419, -2.007], [-4.014, 0.0, -2.007], [-6.021, -4.257, -2.007], [-8.028, 0.0, -2.007], [-10.034, -4.257, -2.007], [0.0, 0.0, -2.007], [-2.007, -4.257, -2.007], [-8.028, -5.676, -2.007], [-6.021, 1.419, -2.007], [-2.007, -2.838, 0.0], [-4.014, -7.095, 0.0], [-6.021, -8.514, 0.0], [-4.014, -1.419, 0.0], [-6.021, 2.838, 0.0], [-8.028, -1.419, 0.0], [-10.034, -2.838, 0.0], [-8.028, 4.257, 0.0], [-6.021, -2.838, 0.0], [-8.028, -7.095, 0.0], [0.0, 0.0, 2.007], [-2.007, -4.257, 2.007], [-4.014, -5.676, 2.007], [-2.007, 1.419, 2.007], [-8.028, -5.676, 2.007], [-6.021, 1.419, 2.007], [-8.028, 0.0, 2.007], [-10.034, -4.257, 2.007], [-4.014, 0.0, 2.007], [-6.021, -4.257, 2.007], [-10.034, -2.838, 4.014], [-8.028, 4.257, 4.014], [-2.007, -2.838, 4.014], [-4.014, -7.095, 4.014], [-6.021, -2.838, 4.014], [-8.028, -7.095, 4.014], [-6.021, 2.838, 4.014], [-8.028, -1.419, 4.014], [-6.021, -8.514, 4.014], [-4.014, -1.419, 4.014], [-8.028, 0.0, 6.021], [-10.034, -4.257, 6.021], [0.0, 0.0, 6.021], [-2.007, -4.257, 6.021], [-4.014, 0.0, 6.021], [-6.021, -4.257, 6.021], [-8.028, -5.676, 6.021], [-6.021, 1.419, 6.021], [-4.014, -5.676, 6.021], [-2.007, 1.419, 6.021], [-4.005, -7.063, 7.975], [-7.916, -7.282, 7.906], [-7.996, -1.354, 8.048], [-8.0, 4.304, 8.021], [-1.998, -2.746, 7.957], [-6.053, -2.868, 7.994], [-10.125, -2.881, 8.112], [-4.118, -1.398, 8.183], [-5.967, 2.777, 8.085], [-5.814, -8.69, 8.155], [-0.747, 0.737, 9.55], [-8.15, -5.839, 9.809], [-7.764, 0.228, 10.068], [-3.419, -6.56, 10.31], [-6.329, -4.22, 10.062], [-9.298, 2.056, 10.181], [-10.216, -4.56, 10.289], [-3.858, -3.278, 10.412], [-8.566, -2.381, 10.565], [-7.538, 3.938, 10.519], [-5.738, 1.781, 10.387], [-5.005, -0.644, 10.628], [-5.119, -8.433, 11.054], [-2.389, -0.388, 11.087], [-7.867, -6.964, 11.893], [-9.911, 0.275, 12.287], [-5.478, -5.91, 12.582], [-4.108, -10.894, 12.435], [-3.213, -8.038, 12.874], [-6.179, -2.768, 12.408], [-2.941, 2.045, 12.792], [-1.122, -2.375, 12.735], [-6.765, 0.214, 12.809], [-8.985, -4.818, 12.888], [-6.024, 3.227, 12.871], [-8.566, -2.016, 13.166], [-3.736, -3.638, 13.061], [-3.868, -0.936, 13.226], [-5.004, -8.331, 15.24], [-1.84, 0.165, 15.208], [-7.878, -7.229, 15.124], [-3.82, -5.633, 15.298], [-6.935, 5.008, 15.148], [-7.827, 2.078, 15.23], [-4.824, 1.286, 15.22], [-8.907, -0.706, 15.394], [-6.851, -4.361, 15.217], [-5.853, -1.582, 15.42], [-2.794, -2.76, 15.435], [-10.017, -3.547, 15.5], [-2.861, 2.132, 17.636], [-0.834, -1.689, 17.63], [-6.849, 0.264, 17.671], [-4.855, -3.607, 17.667], [-2.918, -7.41, 17.728], [-8.876, -5.448, 17.583], [-3.928, -10.235, 17.724], [-5.862, 3.111, 17.591], [-3.818, -0.707, 17.597], [-1.838, -4.595, 17.678], [-7.873, -2.611, 17.706], [-5.89, -6.417, 17.575], [-1.885, 0.208, 19.938], [-7.876, 2.113, 19.923], [-5.845, -1.684, 19.902], [-3.855, -5.496, 19.94], [-9.877, -3.605, 19.953], [-7.896, -7.334, 19.92], [-4.891, -8.316, 20.003], [-6.889, 4.94, 19.94], [-4.875, 1.181, 19.907], [-2.846, -2.648, 19.91], [-8.867, -0.754, 19.945], [-6.854, -4.534, 19.926], [-2.945, 2.097, 22.242], [-0.861, -1.636, 22.225], [-6.874, 0.197, 22.188], [-4.841, -3.618, 22.186], [-2.765, -7.369, 22.268], [-8.885, -5.468, 22.301], [-3.837, -10.207, 22.27], [-5.916, 3.078, 22.206], [-3.903, -0.753, 22.192], [-1.836, -4.506, 22.194], [-7.835, -2.686, 22.203], [-5.877, -6.409, 22.216]]}}], "notes_on_the_results": {"notes": ["in cell 1 the two interfaces together are rich in the semiconductor's anions, as the search could choose among a face's endings and add atoms; a real contact with fewer to draw on could have another barrier", "in all of its cells the two crystals have mixed, so the interface isn't abrupt: the barrier there is that of the mixed layer found, and not of the contact's own crystal and face, and the interface energy includes the heat of that reaction, as far as this thin cell and short search let it go", "the search could add or remove atoms at the chemical potentials given, as if from a reservoir, and the interface energy includes what that gained; had the two crystals been their only source, with pure elements left over, the same cells would give 0.74 J/m², or less if those elements reacted in turn"]}, "run_times": ["structure search with the learned potential PET-MAD, 2 runs (153 to 222 atoms): 658 to 880 s each on 16 vCPUs (AMD EPYC).", "r²SCAN relaxation in our DFT code (153 atoms): 235 s on 16 vCPUs (AMD EPYC).", "r²SCAN single point in our DFT code (153 atoms): 553 s on 16 vCPUs (AMD EPYC).", "r²SCAN relaxation in our DFT code (222 atoms): 542 s on 60 vCPUs (AMD EPYC).", "r²SCAN single point in our DFT code (222 atoms): 144 s on 60 vCPUs (AMD EPYC)."]}